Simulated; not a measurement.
{"formula": "NiPd4AlAs", "space_group": "P4/mmm", "property": "electric field gradients and quadrupole couplings", "method": {"name": "r²SCAN", "program": "our DFT code", "known_error": "In our tests on 74 crystals, 83 quadrupole couplings of various elements lay typically 10% from the measured ones, and within 25% four times in five, though small ones can be far off."}, "notes": ["The gradients are for atoms at rest. Vzz is the tensor's principal value of largest size. A coupling is the size of eQVzz/h, for the isotope's tabulated quadrupole moment Q (Stone, IAEA, INDC(NDS)-0833, 2021).", "The gradient at Ni is less sure than the known error says. In our repeats of gradients over 0.3 × 10²¹ V/m² that passed our other checks, our DFT code's and VASP's sizes differed by over a quarter at 17 of 48 sites of Ni and 12 of 44 of Ir, against 4% of all others."], "caution": "Some of these results are doubtful; see the notes after them.", "values": {"sites": {"Ni": {"Vzz_1e21_V_per_m2": -2.93, "asymmetry": 0.0, "isotope": "61Ni", "quadrupole_coupling_size_MHz": 11.5, "highest_NQR_line_MHz": 5.73}, "Pd": {"Vzz_1e21_V_per_m2": null}, "Al": {"Vzz_1e21_V_per_m2": -0.7, "asymmetry": 0.0, "isotope": "27Al", "quadrupole_coupling_size_MHz": 2.48, "highest_NQR_line_MHz": 0.743}, "As": {"Vzz_1e21_V_per_m2": 0.15, "asymmetry": 0.0, "Vzz_axis": "along c", "isotope": "75As", "quadrupole_coupling_size_MHz": 1.14, "highest_NQR_line_MHz": 0.571}}}, "structure": {"cell": {"a": 3.934, "c": 6.65}, "sites": [["Ni", "1a", 0, 0, 0], ["Pd", "4i", 0, 0.5, 0.2618], ["Al", "1c", 0.5, 0.5, 0], ["As", "1b", 0, 0, 0.5]], "relaxed_in": "r²SCAN", "starting_structure": "a calculated one from the Open Quantum Materials Database"}, "ground_state": {"method": "r²SCAN", "program": "our DFT code", "energy_above_hull_meV_per_atom": 35, "magnetic_order": "none"}, "notes_on_the_results": {"notes": ["In 10²¹ V/m², Vzz comes out as +3.49 (asymmetry 0.81) at Pd. That isn't given as a value, since it's what is left of large parts that cancel, on which our codes have disagreed.", "At As, a coarser mesh of k-points changes the gradient by 23%.", "By Löwdin's projections, As's p orbital along the axis of Vzz holds 1.22 electrons, and the two across it 1.20 each on average. These counts move charge from anions to cations, so they compare only between sites with like neighbours, and to about 0.03 electron. In our tests an imbalance of under 0.2 electron followed the gradient poorly.", "At Ni and Al, a coarser mesh of k-points may change the gradient by up to a quarter, or by 0.04 × 10²¹ V/m² where it is small.", "Where the asymmetry is near 1, Vzz's sign and axis say little."]}, "run_times": {"this_property": ["Our DFT code, r²SCAN single point with electric field gradients (7 atoms, 3,872 k-points): 14 s on 16 vCPUs (AMD EPYC).", "Our DFT code, r²SCAN single point with electric field gradients (7 atoms, 1,792 k-points): 22 s on 4 vCPUs (AMD EPYC).", "Our DFT code, r²SCAN single point (7 atoms, 810 k-points): 22 s on 4 vCPUs (AMD EPYC).", "Together these used 6.7 vCPU-minutes."]}}